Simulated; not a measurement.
{"formula": "Ba4Zn3F14", "space_group": "P-62m", "property": "second-order optical susceptibility", "method": {"name": "r²SCAN perturbation theory to third order, for the electrons at low frequency with the ions held", "program": "The DFT code, with our own scripts for the figures over directions", "known_error": "In our tests on 17 crystals with gaps over 1.5 eV in r²SCAN, a main entry was typically 15% from the one measured with infrared light and at worst 3 times it, in NaNO₂, and small entries were far rougher."}, "notes": ["The response has local fields but no excitons, and keeps r²SCAN's own gap, which is about 5.7 eV on its k-mesh, though a mesh can miss the band edges.", "d is half of χ⁽²⁾, in Voigt's notation with x along a and z along c. Symmetry, and Kleinman's at low frequency, gives the entries that aren't listed, and all change sign in the inverted crystal.", "A powder's d is Kurtz and Perry's root mean square over orientations, which ignores phase matching. The largest d is a size, without its sign.", "Miller's ratio is the powder's d over the cube of the mean linear susceptibility.", "The remaining notes are on the crystal's structure and ground state.", "The gap of a halide in r²SCAN is typically 25 to 35% too narrow, by our tests."], "values": {"powder_d_pm_per_V": 0.18, "largest_d_with_pump_and_harmonic_polarised_alike_pm_per_V": 0.26, "light_polarised_for_that_d": "along a", "d_pm_per_V": {"d11": -0.26}, "refractive_indices_for_light_polarised": {"across c": 1.553, "along c": 1.551}, "miller_ratio_pm_per_V": 0.064}, "structure": {"cell": {"a": 7.09, "c": 7.428}, "sites": [["Ba", "2c", "1/3", "2/3", 0], ["Ba", "2e", 0, 0, 0.2431], ["Zn", "3g", 0.4729, 0, 0.5], ["F", "2d", "1/3", "2/3", 0.5], ["F", "3f", 0.73, 0, 0], ["F", "3g", 0.7503, 0, 0.5], ["F", "6i", 0.3947, 0, 0.2477]], "relaxed_in": "r²SCAN", "starting_structure": "a guess, made by putting other elements into another crystal's structure, and relaxing or resizing it with learned potentials"}, "ground_state": {"method": "r²SCAN", "program": "dft", "energy_above_hull_meV_per_atom": 16, "magnetic_order": "none"}, "run_times": {"this_property": ["r²SCAN DFPT Raman tensors and χ⁽²⁾ with their ground state (21 atoms, 3×3×3 k-mesh, further k-points of its own for the field's response): 72 s on 16 vCPUs (Intel Xeon)."]}}